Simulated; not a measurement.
{"formula": "Au3Cd5", "space_group": "I4/mcm", "property": "Bader charges", "method": {"name": "r²SCAN, with Bader's analysis of the density", "program": "our DFT code", "known_error": "In our tests on over 100 crystals, our DFT code's and VASP's mean charges of an element differed by 0.01 e in the median, and by about 0.3 e at most, in perchlorates, where our DFT code's match a calculation with all the electrons."}, "notes": ["Sites are numbered by element in the order of the structure's list, and are given only where an element's atoms differ by 0.05 e or more.", "A Bader charge is not an oxidation state: in a salt it's usually smaller, and in an alloy it also counts how the atoms share the space.", "Our own script averages the atoms' charges, and gives any maximum of the density on a bond between two like atoms of a non-metal or metalloid to those atoms.", "Electrons between the atoms, as in an electride, count as an atom's unless the density has a maximum there.", "The values leave out spin–orbit coupling."], "structure": {"cell": {"a": 10.8, "c": 5.428}, "sites": [["Au", "4a", 0, 0, 0.25], ["Au", "8h", 0.165, 0.665, 0], ["Cd", "4b", 0, 0.5, 0.25], ["Cd", "16k", 0.0797, 0.2247, 0]], "relaxed_in": "r²SCAN", "starting_structure": "a measured one from the Crystallography Open Database"}, "values": {"mean_charges_e": {"Au": -0.73, "Cd": 0.44}, "charges_of_unlike_sites_e": {"Au1": -0.62, "Au2": -0.79, "Cd1": 0.36, "Cd2": 0.46}, "mean_basin_volumes_Å3": {"Au": 22.9, "Cd": 17.9}}, "ground_state": {"method": "r²SCAN", "program": "our DFT code", "energy_above_hull_meV_per_atom": 0, "magnetic_order": "none"}, "run_times": {"this_property": ["Our DFT code, r²SCAN single point with Bader charges (16 atoms, 320 k-points): 59 s on 4 vCPUs (AMD EPYC)."]}}